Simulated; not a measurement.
{"formula": "Tl2Pb3Br8", "space_group": "C2/m", "property": "orbital make-up of the electronic states", "method": {"name": "r²SCAN+rVV10, with Löwdin's projections of the states", "program": "our DFT code", "known_error": "In our tests on 61 crystals, our DFT code and VASP agreed within 0.05 eV on a centre and 1 point on a share nine times in ten, but another choice of orbitals often changes a share by 10 to 60% of itself, and typically moves a centre by 0.1 eV, or by 0.3 for an early metal's d and 0.7 for a metal's p."}, "notes": ["Our DFT code projects the states on free atoms' orbitals, made orthogonal by Löwdin's method, and our own script averages over energy, so counts and shares are approximate.", "A shell's centre is the mean energy of the middle 80% of its filled states, over all its element's atoms, and its marks are the means around their 10% and 90% points. Its count includes its share of the bonds, so a formally empty shell has one too.", "Energies are from the valence-band top, and states are counted down to −17 eV. A shell may have gaps between its marks, so its centre is a mean and needn't be a level. Weight in a distant band can pull a mark far out, and the centre too.", "The shares of the highest filled and the lowest empty state are means over any states that are degenerate with them. Those within 0.3 eV can differ, since a flatter band nearby can outweigh that state.", "The rest of the states lies in shells that aren't named, such as most elements' outer s, or in no orbital, as between the atoms.", "These states are calculated without spin–orbit coupling, which would split Br 4p, Pb 6p and Tl 6p.", "The remaining notes are on the crystal's structure and ground state.", "Without spin–orbit coupling, the gap in r²SCAN+rVV10 of a halide of Tl or Pb is typically about 10% too narrow.", "With spin–orbit coupling a gap in r²SCAN+rVV10 is usually too narrow, so it needn't be nearer the real one than the gap without."], "values": {"filled_shells": {"Tl 6s": {"electrons_per_atom": 2.0, "centre_eV": -3.58, "lower_mark_eV": -4.6, "upper_mark_eV": -0.5}, "Tl 6p": {"electrons_per_atom": 0.8, "centre_eV": null, "lower_mark_eV": null, "upper_mark_eV": -1.3}, "Pb 6s": {"electrons_per_atom": 2.0, "centre_eV": -6.57, "lower_mark_eV": -7.8, "upper_mark_eV": -0.6}, "Pb 6p": {"electrons_per_atom": 1.4, "centre_eV": null, "lower_mark_eV": null, "upper_mark_eV": -1.9}, "Br 4p": {"electrons_per_atom": 5.4, "centre_eV": -1.79, "lower_mark_eV": -3.4, "upper_mark_eV": -0.7}}, "shares_within_0.3_eV_of_the_valence_band_top_percent": {"Br 4p": 71, "Tl 6s": 15, "Pb 6s": 12, "Pb 6p": 1, "Tl 6p": 1, "the rest": 1}, "shares_within_0.3_eV_of_the_conduction_band_bottom_percent": {"Pb 6p": 60, "Tl 6p": 22, "Br 4p": 6, "the rest": 12}, "shares_of_the_highest_filled_state_percent": {"Br 4p": 71, "Tl 6s": 16, "Pb 6s": 12, "the rest": 1}, "shares_of_the_lowest_empty_state_percent": {"Pb 6p": 65, "Tl 6p": 19, "Br 4p": 4, "the rest": 13}}, "structure": {"cell": {"a": 16.025, "b": 8.699, "c": 7.602, "beta": 108.37}, "sites": [["Tl", "4i", 0.2626, 0, 0.8338], ["Pb", "2a", 0, 0, 0], ["Pb", "4h", 0, 0.2594, 0.5], ["Br", "4i", 0.1146, 0, 0.4033], ["Br", "4i", 0.3807, 0, 0.5533], ["Br", "8j", 0.1125, 0.2423, 0.9024]], "relaxed_in": "r²SCAN+rVV10", "starting_structure": "a calculated one from the Open Quantum Materials Database"}, "ground_state": {"method": "r²SCAN+rVV10", "program": "our DFT code", "energy_above_hull_meV_per_atom": 69, "magnetic_order": "none"}, "notes_on_the_results": {"notes": ["Part of Tl 6p lies far down, among the s bands, which pull its lower mark down to −14.2 eV, and can pull its centre too, which comes out at −4.15 eV, so neither is given as a value.", "Part of Pb 6p lies far down, among the s bands, which pull its lower mark down to −14.1 eV, and can pull its centre too, which comes out at −3.82 eV, so neither is given as a value."]}, "run_times": {"this_property": ["Our DFT code, r²SCAN+rVV10 single point with density of states (13 atoms, 4×4×4 k-mesh, 8×8×8 k-mesh for the density of states): 46 s on 16 vCPUs (AMD EPYC)."]}}